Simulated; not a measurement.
{"formula": "Ni3In", "space_group": "P6_3/mmc", "property": "phonon-limited electrical resistivity", "method": {"name": "An attempt at harmonic phonons and their coupling to the electrons by linear response in r²SCAN, without spin–orbit coupling, and then at the Boltzmann equation, whose result our own script scales to the converged plasma energy", "program": "dft", "known_error": "In our tests it gave 0.35 to 1.6 times the measured resistivities of 37 compounds, and typically 0.85 times."}, "caution": "Some of these results are doubtful; see the notes after them.", "structure": {"cell": {"a": 5.298, "c": 4.175}, "sites": [["Ni", "6h", 0.844, 0.688, 0.25], ["In", "2c", "1/3", "2/3", 0.25]], "relaxed_in": "r²SCAN", "starting_structure": "a calculated one from the Materials Project"}, "values": {"resistivity_300K_microohm_cm": null}, "ground_state": {"method": "r²SCAN", "program": "dft", "energy_above_hull_meV_per_atom": 51, "magnetic_order": "antiferromagnetic"}, "notes_on_the_results": {"notes": ["No value is given. The ground state has moments, which a run in PBEsol didn't keep, and this calculation is of the crystal without them.", "Its Fermi surface has features that are too fine for the mesh. There were 3 runs, in which the phonons' mesh, the k-points and the Fermi surface's mesh stood for supercells of the following widths. At 13, 38 and 84 Å, the Fermi surface wasn't well resolved, and λ was 0.26. At 13, 38 and 109 Å, the same happened. At 13, 38 and 142 Å, the same happened. No larger mesh was tried, by our limits on a calculation's memory and time. The run for the linear response has 3.0 times as many states at the Fermi level as the ground state's, so its coupling could be that of another state. Relaxed again, its volume is 0.4% smaller. The run's numbers follow all the same. They may be far off.", "The DFT code relaxed the crystal again in r²SCAN, where its volume is 0.4% smaller. Linear response gave its harmonic phonons and their coupling to the electrons, on a mesh that stands for a supercell 13 Å wide. The electrons' smearing of 0.4 eV, with which the phonons were calculated, can hide a weak charge-density wave. For the sums over the Fermi surface, the phonons and their coupling were interpolated onto a much denser mesh.", "By the Boltzmann equation, phonons give a perfect crystal 36.2 μΩ cm at 300 K, as the inverse of its mean conductivity. It is 54.9 in the plane of a and b, and 21.6 along c.", "Carriers, in r²SCAN: a plasma energy of 2.85 eV, 1.93 states per eV per atom at the Fermi level, and a root mean square speed of 0.14 × 10⁶ m/s. The plasma energy is a root mean square over directions. It is 2.18 in the plane of a and b, and 3.86 along c. The density of states is averaged over much less than 0.1 eV, and a mean over that range differs from it.", "Scattering: λ = 0.26, and λ_tr = 0.35 with each collision counted by how much it turns the current. Half of λ_tr comes from phonons under 18.2 meV. The lifetime, by Drude's formula, is 16.6 fs.", "In μΩ cm, the resistivity is 1207 λ_tr over the square of the plasma energy in eV, times 0.96 for how fully 300 K excites the phonons, and times 0.72 for the rest: the current favours the states that scatter least, and the bands change within kT of the Fermi level. With only the temperature and the phonons' excitation changed, as in Ziman's formula, it rises by 0.364% per K at 300 K, and falls to 5.45 μΩ cm at 77 K, where that formula errs high. Half of the resistivity at 77 K comes from phonons under 16.0 meV.", "The mean free path, weighted by the current, is 5.07 nm. A square wire 8 nm wide along c, the best of three directions at right angles, would have 27.5 μΩ cm, if its walls scatter every electron diffusely. Wires in other directions may differ: in our two tests on cubic metals, they gave up to 7% more in NiAl, and about twice as much in ReO₃.", "By Drude's formula, the resistivity is scaled from the plasma energy on the Fermi surface's mesh to the converged one. The mean free path isn't scaled, and its change with the mesh isn't given. With an eighth of the points on the mesh for the Fermi surface, the resistivity comes out within 1%, and the wire's differs by under 1%. The density of states on the mesh for the Fermi surface is 16% above the converged one, so λ is probably about as much too high. The figure that is given for the states at the Fermi level is the converged one, and not the mesh's. These numbers are from the run at 13, 38 and 142 Å. The phonons were calculated directly at none of the wavevectors that would double the primitive cell, so an instability there could be missed.", "The Fermi level lies on a narrow peak, where the density of states is 54% above its mean over about 0.2 eV either way. The smeared phonons don't feel that peak, and scattering would wash it out, so λ may be too high. Spin fluctuations are left out, and if they are strong here they would add to the resistivity.", "The remaining notes are on the crystal's structure and ground state.", "DFT often gives a metal weak moments that the real one lacks, so this one's may not be real.", "In its magnetic order, a distortion strains the crystal by up to 0.3%, which is averaged out in the structure that is given."]}, "run_times": {"this_property": ["r²SCAN single point, 2 runs (8 atoms): 6 s (150 k-points) and 13 s (1,200 k-points) on 4 vCPUs (AMD EPYC).", "r²SCAN relaxation (8 atoms, 441 k-points, 5 steps): 11 s on 4 vCPUs (AMD EPYC).", "r²SCAN DFPT electron–phonon coupling with its ground state, Boltzmann resistivity and Eliashberg equations, 3 runs (8 atoms, 9×9×9 k-mesh, 3×3×3 q-mesh): from 7.5 min (20×20×20 fine k- and q-mesh) to 53 min (34×34×34 fine k- and q-mesh) on 60 vCPUs (Intel Xeon), summing to 70 min.", "Together these used 70 vCPU-hours."]}}